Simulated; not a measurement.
{"material": "amorphous As₁₄Te₅₄S₃₂", "family": "selector and phase-change alloys", "design": {"base": "Te", "second": "S", "second_percent": 32, "third": "As", "third_percent": 14, "fourth": null, "fourth_percent": 0}, "nominal_atomic_percent": {"As": 14.0, "S": 32.0, "Te": 54.0}, "method": "One cell of this glass, which learned potentials quenched from the melt and DFT then relaxed. One cell's values scatter about the glass's. The melts were cooled under a load, which was chosen to bring six trial glasses near their measured densities. So fast a quench leaves more disorder than a real glass has, and the composition may really crystallise or unmix. VASP then calculated the cells in r²SCAN+rVV10 at one k-point, without spin. A cell counts as relaxed if no force is over 0.15 eV/Å. A learned potential proposes how the ions follow a strain or a field, and directions in which it slides are pinned. That can leave one cell's modulus a fifth too high. The moduli are Voigt's averages, an upper bound. Neighbours are counted within 0.4 Å of the sum of their covalent radii but not across four-membered rings, and their means are over the atoms. The mean bond length averages each kind of bond's median. The formation energy is from the elements' crystals and molecules, whose runs had their own cutoff and k-meshes, with no correction. The electrons' responses are plain r²SCAN's. The spectrum is of independent electrons on a finer mesh, with the empty bands raised by HSE06's shift. Tauc's line is fitted where α is 100,000 to 400,000 per cm. The index is at 1550 nm, from that spectrum alone. The index leaves out the defects' absorption, below the Tauc gap or under 0.25 eV in r²SCAN. A nearly gapless cell's index can be a fifth from the others'.", "check_against_measurements": {"summary": "Against measurements on chalcogenide films and glasses, this method's mean error, and its root-mean-square error in a change, were: density 3% low and 4% (32 cases, and 1 with no value); Young's modulus 14% low and 20% (32 cases); index 7% high and 11% (18 cases); dielectric constant κ 4% high and 24% (8 cases, and 2 with no value); Tauc gap 22% low and 29% (27 cases). Over amorphous materials of all sorts, they were 1% high and 2% for 50 bond lengths, and 1% high and 13% for 53 coordination numbers. Between like materials the Tauc gap did no better than predicting no change. There were too few cases to judge dielectric constant κ. No formation energy or thermal conductivity was compared.", "properties": {"density": {"bar": "met", "least_change_taken_as_resolved": "10%"}, "Young's modulus": {"bar": "missed, with an error in a change of 20%, against a bar of 13% and 44% for predicting no change", "least_change_taken_as_resolved": "22%"}, "refractive index": {"bar": "missed, with an error in a change of 11%, against a bar of 3.5% and 22% for predicting no change", "least_change_taken_as_resolved": "13%"}, "mean bond length": {"bar": "missed, with an error in a change of 2.7% among films, against a bar of 2% and 22% for predicting no change", "least_change_taken_as_resolved": "4%"}, "mean coordination number": {"bar": "missed, with an error in a change of 13% (15% among films), against a bar of 10% and 69% for predicting no change", "least_change_taken_as_resolved": "17%"}}, "failed": {"Tauc gap, between like materials": "an error in a change of 29%, against a bar of 9% and 24% for predicting no change"}}, "atoms_in_the_cell": {"As": 14, "S": 32, "Te": 54}, "density_g_per_cm3": 4.68, "youngs_modulus_gpa": 17.346, "mean_coordination": 2.36, "mean_bond_length_angstrom": 2.577, "formation_energy_ev_per_atom": 0.069, "bulk_modulus_gpa": 14.587, "shear_modulus_gpa": 6.662, "failures": [], "structure_from_the_learned_potential": {"cubic_cell_side_angstrom": 14.552, "positions_angstrom": {"As": [[13.976, 4.537, 11.212], [4.031, 1.702, 10.472], [2.521, 0.63, 3.761], [6.848, 11.089, 9.383], [4.142, 0.491, 6.75], [5.669, 5.367, 12.62], [1.011, 1.944, 12.082], [9.711, 12.598, 8.562], [3.917, 1.312, 0.478], [11.317, 10.575, 11.725], [5.679, 9.552, 11.934], [12.547, 12.131, 14.183], [9.097, 13.046, 5.455], [5.81, 4.144, 9.331]], "S": [[3.838, 13.357, 5.356], [14.094, 13.021, 6.481], [7.253, 9.111, 10.346], [10.93, 14.353, 9.184], [6.806, 10.549, 13.559], [3.865, 3.149, 8.684], [4.85, 5.833, 10.572], [3.061, 2.928, 12.109], [8.497, 12.363, 10.437], [1.981, 11.642, 12.312], [5.614, 2.769, 0.497], [8.892, 9.485, 7.57], [0.096, 13.923, 2.005], [6.128, 2.436, 10.861], [10.394, 11.561, 13.56], [10.895, 14.397, 5.765], [0.05, 3.648, 13.248], [1.277, 5.757, 10.745], [10.532, 8.523, 12.206], [3.734, 6.331, 13.447], [5.173, 11.562, 10.826], [10.788, 13.007, 2.305], [0.148, 2.689, 10.099], [8.058, 13.706, 7.349], [4.354, 0.101, 2.333], [11.141, 2.78, 10.28], [10.148, 4.123, 9.138], [3.462, 2.073, 5.247], [13.344, 10.555, 12.78], [2.043, 0.548, 7.922], [7.254, 6.954, 12.771], [7.977, 14.28, 3.924]], "Te": [[0.423, 10.43, 3.409], [8.473, 2.618, 6.946], [13.798, 1.58, 1.785], [9.023, 7.25, 3.406], [8.21, 11.394, 2.45], [12.423, 9.865, 2.193], [1.635, 2.876, 2.574], [1.203, 13.177, 14.305], [10.793, 0.381, 0.843], [6.808, 8.597, 6.508], [6.464, 6.2, 2.399], [12.745, 10.342, 7.304], [3.298, 11.889, 1.234], [12.193, 3.375, 4.636], [7.45, 13.959, 13.71], [6.737, 1.572, 4.937], [9.721, 3.331, 3.39], [0.329, 0.751, 6.293], [4.798, 14.215, 13.123], [8.685, 5.501, 10.809], [3.748, 5.7, 1.209], [5.74, 10.101, 2.779], [7.802, 1.585, 0.878], [13.642, 13.43, 10.089], [5.527, 11.256, 5.969], [8.192, 5.426, 6.434], [8.646, 3.42, 12.798], [13.638, 6.036, 7.593], [11.417, 5.899, 5.887], [0.974, 6.208, 3.87], [12.494, 13.175, 4.436], [11.343, 7.339, 10.236], [1.89, 13.099, 10.43], [3.058, 10.072, 5.418], [5.548, 4.645, 5.993], [2.755, 6.843, 7.849], [10.667, 9.151, 5.949], [12.885, 14.357, 12.589], [3.477, 9.096, 9.189], [12.999, 5.592, 2.293], [11.24, 3.479, 13.714], [9.432, 9.097, 1.374], [4.273, 7.106, 5.457], [0.552, 7.629, 12.077], [14.426, 8.542, 5.442], [2.541, 8.182, 2.088], [10.255, 5.091, 1.29], [13.712, 8.852, 9.862], [9.557, 1.027, 10.884], [2.786, 9.608, 14.26], [0.622, 4.342, 5.97], [2.032, 11.098, 7.898], [13.124, 7.766, 0.541], [6.322, 8.506, 0.538]]}}, "structure_relaxed_by_dft": {"cubic_cell_side_angstrom": 14.707, "positions_angstrom": {"As": [[14.206, 4.539, 11.382], [4.001, 1.726, 10.613], [2.256, 0.563, 3.716], [7.024, 11.305, 9.543], [4.035, 0.408, 6.619], [5.762, 5.46, 12.683], [1.061, 1.967, 12.366], [9.809, 12.86, 8.477], [3.759, 1.531, 0.288], [11.369, 10.516, 11.872], [6.057, 9.609, 12.09], [12.548, 12.219, 14.295], [9.253, 13.463, 5.351], [5.784, 4.145, 9.385]], "S": [[3.767, 13.477, 5.191], [13.892, 13.227, 6.578], [7.709, 9.396, 10.554], [11.207, 14.485, 9.045], [7.039, 10.603, 13.844], [3.862, 3.116, 8.756], [4.911, 5.919, 10.65], [3.067, 3.053, 12.197], [8.619, 12.745, 10.389], [2.04, 11.646, 12.711], [5.469, 3.065, 0.414], [8.983, 9.392, 7.634], [0.349, 13.606, 1.539], [6.102, 2.487, 10.98], [10.451, 11.597, 13.681], [10.952, 0.265, 5.358], [0.088, 3.699, 13.481], [1.37, 5.747, 10.954], [10.732, 8.451, 12.528], [3.881, 6.508, 13.594], [5.448, 11.665, 11.099], [10.871, 13.248, 2.025], [0.121, 2.597, 10.371], [8.215, 14.058, 7.279], [4.057, 0.301, 2.186], [11.343, 3.001, 10.008], [10.178, 4.308, 8.999], [3.19, 2.03, 5.201], [13.428, 10.685, 12.866], [2.055, 0.284, 7.975], [7.422, 6.985, 12.796], [7.836, 14.465, 3.91]], "Te": [[0.245, 10.63, 3.506], [8.563, 2.651, 6.983], [14.326, 1.048, 0.915], [8.901, 6.939, 3.726], [8.485, 11.448, 2.478], [12.52, 10.012, 2.271], [1.075, 2.724, 2.676], [2.346, 13.343, 14.432], [10.692, 0.56, 0.788], [6.731, 8.663, 6.78], [6.316, 6.119, 2.48], [12.726, 10.294, 7.235], [4.095, 11.811, 1.679], [12.458, 3.557, 4.724], [8.076, 0.12, 14.267], [6.735, 1.707, 4.989], [10.17, 3.085, 3.298], [0.247, 0.71, 6.486], [5.021, 14.519, 13.42], [8.657, 5.621, 10.808], [3.686, 5.718, 1.194], [6.036, 10.09, 3.179], [7.222, 1.929, 1.555], [13.759, 13.386, 10.26], [5.541, 11.246, 5.972], [8.133, 5.377, 6.369], [8.755, 3.4, 12.562], [13.641, 6.218, 7.642], [11.458, 6.13, 5.803], [0.991, 6.104, 3.906], [12.651, 13.489, 4.46], [11.426, 7.233, 10.543], [1.816, 13.137, 10.791], [2.908, 10.175, 5.668], [5.417, 4.722, 6.061], [2.624, 7.032, 8.154], [10.598, 9.177, 5.826], [12.905, 14.428, 12.657], [3.595, 9.164, 9.534], [13.194, 5.747, 2.308], [11.267, 3.647, 13.68], [9.351, 8.938, 1.555], [4.112, 7.311, 5.763], [0.565, 7.613, 12.251], [14.54, 8.762, 5.572], [2.431, 8.097, 2.085], [10.323, 5.016, 1.231], [13.799, 8.769, 10.19], [9.843, 1.183, 10.633], [3.657, 9.622, 0.057], [0.633, 4.547, 6.255], [2.321, 11.308, 8.261], [13.294, 7.953, 0.607], [6.534, 8.59, 0.63]]}}, "run_times": ["melt and quench on a learned NEP in LAMMPS, and an anneal on PET-MAD-S 1.6, 6 runs (100 atoms): 897 to 1,252 s each on 4 vCPUs (AMD EPYC).", "r²SCAN+rVV10 relaxation in VASP, 6 runs (100 atoms): 1,287 to 3,756 s each on 16 vCPUs (AMD EPYC).", "a step, with no result, 4 runs: 135 to 8,171 s each on 16 vCPUs (AMD EPYC).", "r²SCAN+rVV10 elastic constants in VASP, 4 runs (100 atoms): 1,793 to 2,111 s each on 16 vCPUs (AMD EPYC).", "HSE06 levels in VASP, 4 runs (100 atoms): 245 to 328 s each on 16 vCPUs (AMD EPYC, Intel Xeon).", "r²SCAN optical spectrum in VASP, 4 runs (100 atoms): 670 to 1,044 s each on 16 vCPUs (AMD EPYC, Intel Xeon).", "r²SCAN+rVV10 elastic constants in VASP, with no result, 2 runs: 453 to 2,448 s each on 16 vCPUs (AMD EPYC)."]}